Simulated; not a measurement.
{"property": "capture of carriers at a defect's level", "host": "4H-SiC", "formula": "SiC", "space_group": "P6_3mc", "defect": "N on a site of C next to O on a site of C", "symbol": "N_C–O_C", "level": "(+1/0)", "lies_on": "the hexagonal site of C and the quasi-cubic site of C", "series": ["Capture at the levels of N_C–O_C in 4H-SiC", "Capture at the (+1/0) level of N_C in 4H-SiC, alone and with a neighbouring defect", "Capture at the (+1/0) level of O_C in 4H-SiC, alone and with a neighbouring defect"], "method": "Every value is calculated by DFT, and not measured, in our plane-wave PAW DFT code. Each is under its method's name: the screened hybrid HSE06; DD-r²SCAN, which is r²SCAN with a share of 1/ε∞ = 0.151 of unscreened exact exchange; the middle-range hybrid HISS; or plain r²SCAN, whose gap is too narrow. The cell has 160 sites, on r²SCAN's lattice, with a shifted 2×2×2 k-mesh and smooth cutoffs centred on 510 eV (HSE06 and HISS) and 540 eV (DD-r²SCAN and r²SCAN). Each charge's start came from a search of many sites, shapes and spins in r²SCAN and HSE06, on an earlier build. HSE06 relaxed those starts. To find two states that a downhill path joins, one charge's structure is then given the other charge and relaxed. Each method relaxed both states at those spins, and followed each along the line through the minima, with closed shells kept unpolarised. Lower electronic states were searched for at both minima's structures, and not at the other points. The points take a looser SCF tolerance than the default, which moved a test's energy by under 0.2 meV. Where the carrier leaves its orbital on the defect, the difference of the two curves is extended as a straight line. Levels have Kumagai and Oba's correction (Phys. Rev. B 89, 195205), and count from that method's own band edges. The ions beyond the cell are added, as a second vibration that a point charge displaces, to the relaxation energies, Huang–Rhys factors, light, barriers and cross-sections. Cross-sections follow Alkauskas, Yan and Van de Walle (Phys. Rev. B 90, 075202), on each method's anharmonic curves. All take HSE06's electron–phonon coupling with the bands within 26 meV of the edge, uncorrected for the cell's charge, and a point charge's Sommerfeld factor at HSE06's harmonic mean mass. That analysis is by our own code. There is no spin–orbit coupling, dispersion term, vibrational entropy or narrowing of the gap by vibrations.", "lab_check": {"result": "This kind missed most of the marks that were set before it was compared with measurements. Only its levels passed. The figures are HSE06's, mostly for Si, Ge and GaN, and no gate oxide or silicon nitride was checked.", "levels": "Passed in HSE06 and DD-r²SCAN, and missed in the other two. 55 of 57 were found, and missed by 0.13 eV on average (10% of the gap), and by up to 0.67. DD-r²SCAN's missed by 0.13, HISS's by 0.18 and r²SCAN's by 0.28. Differences within a host missed by 0.14 eV, which is 90% of their mean size, though those over 0.2 eV had the right sign in 93% of pairs. The only three in oxides (Ga₂O₃ and ZnO) were all about 0.4 eV too shallow (34 to 71% of their depth). HSE06's gaps of GaN and AlN are 8% too narrow, and the other hybrids' 5 to 16% too wide. Oxides' gaps may be further off.", "relaxation_energies": "Missed. 20 were too large by 0.17 eV on average (53% of the measured mean), as an offset and not a factor, and the other hybrids' were larger still. In GaN about 0.07 eV of that comes from how the measured ones are defined. Changes within a host were good to 28%, and those over 0.1 eV had the right sign in 96% of pairs. Ten phonon energies were 37% too low, largely as they leave out the ions beyond the cell.", "light": "Missed. All 16 energies were too low, by 0.45 eV on average (17%; DD-r²SCAN's missed by 12% and HISS's by 11%) and by up to 1.3 in ZnO, though changes over 0.2 eV within a host all had the right sign. Ten widths in GaN were within 11% on average, but their order was unreliable.", "cross_sections": "Missed badly. 30 of 44 got a value. The 16 that release under three times their relaxation energy were off by a median factor of 10, and by up to 10⁵. The other 14 were off by a median factor of about 6,000, and by up to 10¹⁰ or more, nearly all too low, as were all 7 at attractive centres.", "barriers": "Missed. The cross-sections' own had a value for only 11, which missed by 0.02 eV on average, or as much as their size. Of the 16 classical barriers on the curves, 8 were under 0.1 eV, and the rest were 0.12 to 2.3 eV. So a high barrier or a small cross-section here doesn't show that the real capture is slow."}, "known_error": "A random sample, of 69 levels of 25 defects, was repeated in HSE06 in a cell about twice as large, at one k-point. In gaps over 2 eV the levels moved by 0.3% of the gap on average, the relaxation energies by 1.5% of their mean and the barriers by 5% of theirs. In narrower gaps those were 1.3%, 7% and 27%, the last mostly in a few cases. Cross-sections typically moved under twofold, but at worst by over 10⁵ (in Ge). By the later, fuller set of those repeats, about one in nine distances between the minima, and one in seven Huang–Rhys factors, moved by 10% or more. Searching 26 crossings in all coordinates changed their barriers by about 20% of their mean, and lowered 5 by over 0.1 eV. In a small cell, VASP's HSE06 repeated 172 sums of the two relaxation energies to 0.3% of their mean in the wider gaps, and to 0.5% in the narrower. In one more it ended in another electronic state, and was 55% higher. A barrier that rests on an extended curve is rough. Searching 61 defects again, with three times the random moves, found a lower state at 7 of their 183 stable charges (4%).", "definitions": "Q is the mass-weighted distance along the straight line from the higher charge's minimum (x = 0) to the lower's (x = 1). A charge's relaxation energy is its energy at the other's structure above its own minimum. Its phonon energy is from the cell's curvature along Q about that minimum, and its Huang–Rhys factor counts the phonons in its relaxation. A barrier on the curves is the least classical energy at which the two states meet, with the carrier at its band's edge. Tunnelling or a crossing off the line can make a real activation energy far lower, and a repulsive centre's field adds to it. Marcus's is (released − λ)²/4λ, for the mean relaxation energy λ, where the two are within twofold. A capture is inverted if it releases more than the final charge's relaxation energy. Light's energies are vertical ones, between the level and that band's edge. They're given where they lie in the gap and both charges keep the carrier on the defect, and don't show that it glows. A width is at half height, for a Gaussian. It takes one vibration along the line for all those in the cell, and so is narrower than they would give wherever soft and stiff ones both take part. A cross-section is for direct capture by many phonons alone, into one final structure, and is the coefficient over √(3kT/m), with the density-of-states mass. It leaves out capture through excited or hydrogen-like states, other vibrations, Auger capture and light, so a real one can be far larger. The carrier is taken to be in its band, though many oxides trap holes by themselves. A host's atom between the sites, with an empty site beside it, has sometimes just swung aside by about 1 Å, with its bonds whole. A small v is a vacancy.", "notes_with_values_in_HSE06_unless_they_name_another_method": ["Some of these results are doubtful; see the notes after them."], "band_gap_eV": {"HSE06": 3.14, "DD-r²SCAN": 3.5, "HISS": 3.68, "r²SCAN": 2.61}, "level_above_valence_band_eV": {"HSE06": 2.92, "DD-r²SCAN": 3.0, "HISS": 3.25, "r²SCAN": 2.46}, "distance_between_the_minima_u½Å": {"HSE06": 2.93, "DD-r²SCAN": 2.95, "HISS": 3.03, "r²SCAN": 2.84}, "longest_move_of_an_atom_Å": {"HSE06": 0.59, "DD-r²SCAN": 0.59, "HISS": 0.6, "r²SCAN": 0.56}, "part_of_each_relaxation_energy_from_ions_beyond_the_cell_eV": 0.09, "states": [{"charge": 1, "net_spin_μB": 0, "structure_in_HSE06": "One O lies 0.60 Å from a 4-fold site of C, with 3 Si at 1.78 to 1.82 Å. One N lies on a 4-fold site of C, with 3 Si at 1.79 to 1.81 Å. Those two atoms are 2.86 Å apart. Of the host's other atoms, these have drawn together: Si–Si from 3.08 to 2.41 Å.", "relaxation_energy_eV": {"HSE06": 0.99, "DD-r²SCAN": 1.02, "HISS": 1.13, "r²SCAN": 0.91}, "phonon_energy_meV": {"HSE06": 43, "DD-r²SCAN": 44, "HISS": 45, "r²SCAN": 42}, "Huang_Rhys_factor": {"HSE06": 22.0, "DD-r²SCAN": 22.0, "HISS": 24.0, "r²SCAN": 20.0}}, {"charge": 0, "net_spin_μB": 1, "structure_in_HSE06": "One O lies 0.76 Å from a 4-fold site of C, with 2 Si at 1.66 Å. One N lies on a 4-fold site of C, with 3 Si at 1.78 Å. Those two atoms are 3.49 Å apart. Of the host's other atoms, these have drawn together: Si–Si from 3.08 to 2.47 Å.", "relaxation_is_a_rough_one_from_an_extended_curve_in": "HSE06, DD-r²SCAN, HISS and r²SCAN", "relaxation_energy_eV": {"HSE06": 0.81, "DD-r²SCAN": 0.96, "HISS": 1.08, "r²SCAN": 0.71}, "phonon_energy_meV": {"HSE06": 34, "DD-r²SCAN": 36, "HISS": 38, "r²SCAN": 33}, "Huang_Rhys_factor": {"HSE06": 22.0, "DD-r²SCAN": 25.0, "HISS": 27.0, "r²SCAN": 19.0}}], "electron_capture": {"reaction": "N_C–O_C(+1) + e⁻ → N_C–O_C(0)", "centre": "attractive", "energy_released_eV": {"HSE06": 0.22, "DD-r²SCAN": 0.5, "HISS": 0.43, "r²SCAN": 0.15}, "barrier_rests_on_an_extended_curve_in": "HSE06, DD-r²SCAN, HISS and r²SCAN", "barrier_on_the_curves_eV": {"DD-r²SCAN": 0.09}, "Marcus's_barrier_eV": {"HSE06": 0.13, "DD-r²SCAN": 0.06, "HISS": 0.1, "r²SCAN": 0.13}, "absorbed_light_that_frees_the_carrier_eV": {"HSE06": 1.21, "DD-r²SCAN": 1.52, "HISS": 1.56, "r²SCAN": 1.06}, "doubts_on_the_cross_section": "An attractive centre often captures much faster through its hydrogen-like states.", "direct_multiphonon_cross_section_at_300_K_cm²": {"HSE06": 2.7e-15, "DD-r²SCAN": 4.6e-14, "HISS": 3.9e-15, "r²SCAN": 2.3e-15}, "its_range_among_the_hybrids_in_decades": 1.2, "in_HSE06": {"coupling_eV_per_u½Å": 0.088, "coupling_taken_at": "N_C–O_C(0)", "Sommerfeld_factor_at_300_K": 9.5, "coefficient_at_300_K_cm³_per_s": 5.3e-08, "cross_section_cm²": {"150 K": 1.8e-16, "450 K": 7.7e-15}, "its_activation_energy_near_300_K_eV": 0.08}}, "hole_capture": {"reaction": "N_C–O_C(0) + h⁺ → N_C–O_C(+1)", "centre": "neutral", "energy_released_eV": {"HSE06": 2.92, "DD-r²SCAN": 3.0, "HISS": 3.25, "r²SCAN": 2.46}, "barrier_on_the_curves_eV": {"HSE06": "not found, as the level stops moving", "DD-r²SCAN": "not found, as the level stops moving", "HISS": "not found, as the level stops moving", "r²SCAN": "over 2.5"}, "Marcus's_barrier_eV": {"HSE06": 1.13, "DD-r²SCAN": 1.01, "HISS": 1.05, "r²SCAN": 0.84}, "emitted_light_eV": {"HSE06": 1.93, "DD-r²SCAN": 1.98, "HISS": 2.12, "r²SCAN": 1.55}, "its_width_at_0_K_eV": {"HSE06": 0.36, "DD-r²SCAN": 0.36, "HISS": 0.37, "r²SCAN": 0.35}, "direct_multiphonon_cross_section_at_300_K_cm²": {"r²SCAN": "under 1e-24"}, "in_HSE06": {"coupling_eV_per_u½Å": 0.027, "coupling_taken_at": "N_C–O_C(0)", "Sommerfeld_factor_at_300_K": 1.0}}, "agreement_between_methods": {"the_level_lies": {"in the gap's upper half": "HSE06, DD-r²SCAN, HISS and r²SCAN"}, "the_electron's_capture_is": {"not inverted": "HSE06, DD-r²SCAN, HISS and r²SCAN"}, "the_hole's_capture_is": {"inverted": "HSE06, DD-r²SCAN, HISS and r²SCAN"}, "range_of_λ_among_the_hybrids_as_percent_of_its_mean": 20}, "atoms_in_HSE06": {"orbital_that_takes_the_carrier": "By Löwdin's projections at x = 0.6 and one k-point, which can make like atoms differ, it has 42% on Si6 (mostly p) and 8% on O1 (mostly p), and 12% on the half of the atoms that is furthest from the defect.", "bonds_and_near_distances_that_change_most_Å_from_+1_to_0": ["Si6–O1 1.824 → 2.401", "Si1–O1 1.784 → 1.657", "Si2–O1 1.788 → 1.661", "Si6–Si7 2.413 → 2.473", "Si9–C2 1.915 → 1.868", "Si8–C1 1.916 → 1.873"], "columns": "atom | place at x = 0, in Å from the defect's middle | move to x = 1, in Å | moments at x = 0 and 1, in μB | Bader charges likewise", "nearest_atoms": ["O1 | 0.00 0.69 1.25 | 0.00 0.07 0.58 | 0.00 0.07 | -1.75 -1.73", "N1 | 0.00 -0.69 -1.25 | -0.01 -0.07 -0.05 | 0.00 0.07 | -2.33 -2.35", "Si1 | -1.59 0.25 1.95 | 0.01 0.01 0.08 | 0.00 0.02 | 2.93 2.97", "Si2 | 1.59 0.27 1.95 | -0.02 0.01 0.08 | 0.00 0.02 | 2.93 2.97", "Si3 | 1.52 -1.41 -0.62 | -0.01 0.02 0.01 | 0.00 0.02 | 2.93 2.94", "Si4 | -1.51 -1.42 -0.62 | 0.00 0.01 0.00 | 0.00 0.01 | 2.93 2.93", "Si5 | 0.01 -0.53 -3.06 | 0.00 -0.01 -0.02 | 0.00 0.01 | 2.92 2.92", "Si6 | 0.01 1.84 -0.16 | 0.02 -0.05 -0.17 | 0.00 0.41 | 2.17 1.51", "Si7 | 0.01 3.30 1.76 | 0.00 -0.11 -0.05 | 0.00 0.02 | 2.17 2.19", "C1 | -1.53 2.20 -1.14 | -0.03 0.04 -0.08 | 0.00 0.04 | -2.84 -2.87", "C2 | 1.55 2.20 -1.15 | 0.04 0.06 -0.09 | 0.00 0.04 | -2.84 -2.88", "Si8 | -1.51 2.16 -3.06 | -0.01 0.02 -0.04 | 0.00 0.01 | 2.85 2.86", "Si9 | 1.53 2.17 -3.06 | 0.01 0.02 -0.04 | 0.00 0.01 | 2.85 2.86"]}, "curves_in_HSE06": {"columns": "x | Q in u½Å | the cell's energy in eV above its own minimum, of N_C–O_C(+1) | of N_C–O_C(0). Brackets mark a point that the curve leaves out, as one charge's electrons are changing their state there or before it, and a dash one that wasn't obtained.", "points": ["-0.90 | -2.65 | 2.599 | (2.550)", "-0.69 | -2.04 | 1.422 | (1.454)", "-0.49 | -1.43 | 0.633 | (0.722)", "-0.31 | -0.90 | 0.223 | (0.347)", "0.00 | 0.00 | 0.000 | (0.153)", "0.20 | 0.59 | 0.064 | (0.198)", "0.40 | 1.17 | 0.219 | (0.230)", "0.60 | 1.76 | 0.421 | 0.150", "0.80 | 2.34 | 0.649 | 0.045", "1.00 | 2.93 | 0.900 | 0.000", "1.37 | 4.00 | 1.458 | 0.174", "1.67 | 4.90 | 2.093 | 0.611", "2.01 | 5.88 | 3.043 | 1.422", "2.33 | 6.83 | 4.379 | 2.661"]}, "host_crystal": {"primitive_cell_Å": ["3.0779 0.0000 0.0000", "-1.5390 2.6655 0.0000", "0.0000 0.0000 10.0772"], "supercell_matrix": [[0, 4, 0], [2, -1, -1], [-5, -2, 0]], "nearest_image_Å": 12.3, "means_over_directions_in_r²SCAN": {"optical_permittivity": 6.64, "static_permittivity": 10.0, "mean_longitudinal_optical_phonon_meV": 121}, "masses_of_one_band_and_valley_in_HSE06": {"electron": {"density_of_states": 0.35, "harmonic_mean": 0.34}, "hole": {"density_of_states": 1.6, "harmonic_mean": 0.68}}}, "notes_on_the_results": {"notes_with_values_in_HSE06_unless_they_name_another_method": ["This N_C–O_C(+1) lies 0.04 eV above the lowest that was found at that charge, which lies on the quasi-cubic site of C and the quasi-cubic site of C. The level between the two charges' lowest states, which needs a change of site, is at 2.96 eV from the valence band's edge.", "N_C–O_C(0) is never the lowest charge (a negative U), by at least 0.08 eV: +1 and -1 are equal at 2.88 eV from the valence band's edge, though their lowest states and its own aren't all on one kind of site.", "In HSE06, DD-r²SCAN and HISS the level stops moving along the line before it reaches the valence band. An excited state, which an extended curve may follow, or other motions could still take it there, so this doesn't show that holes are captured slowly.", "In DD-r²SCAN the curves leave out one or more points at or between the minima, from where the energy or slope breaks from their trend, so barriers beyond that are less sure.", "In HISS an atom moves by over 0.6 Å, so one straight vibration describes the change only roughly.", "In r²SCAN the bound on the hole's barrier holds only on this straight line. Two parabolas with the mean relaxation energy would cross at under half that height, so a bent path may be far lower."]}, "run_times": ["HSE06 relaxation and search for lower electronic states in our DFT code, 3 runs (160 atoms): 27 to 28 s each on one H100.", "HSE06 in our DFT code: both charges' relaxations, the points of both curves, and the searches for lower electronic states (160 atoms): 211 s on one H100.", "HSE06 relaxation of the perfect supercell, and band edges in the primitive cell, in our DFT code (160 atoms): 17 s on one H200.", "HSE06 electron–phonon couplings with the band edges in our DFT code (160 atoms): 107 s on one H100.", "DD-r²SCAN in our DFT code: both charges' relaxations, the points of both curves, and the searches for lower electronic states (160 atoms): 302 s on one H100.", "DD-r²SCAN relaxation of the perfect supercell, and band edges in the primitive cell, in our DFT code (160 atoms): 22 s on one H200.", "HISS in our DFT code: both charges' relaxations, the points of both curves, and the searches for lower electronic states (160 atoms): 342 s on one H100.", "HISS relaxation of the perfect supercell, and band edges in the primitive cell, in our DFT code (160 atoms): 24 s on one H200.", "r²SCAN in our DFT code: both charges' relaxations, the points of both curves, and the searches for lower electronic states (160 atoms): 1,868 s on 32 vCPUs (Intel Xeon Platinum 8488C).", "r²SCAN relaxation of the perfect supercell, and band edges in the primitive cell, in our DFT code (160 atoms): 27 s on 32 vCPUs (AMD EPYC)."]}